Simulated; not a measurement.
{"series": "on hydroxylated monoclinic HfO₂(001), with 7.6 bridging OH per nm²: HfL₄ binds at O–H and loses L as HL", "what_changes": "the ligand L", "about": "These values are gathered from the members' own records, and the series may have further members that aren't given here. A pair of members is compared in the methods that have both. The methods disagree on it if two put it in opposite orders, each by more than any stated margin, and it's otherwise too close to tell if one is within that margin. Signs are counted likewise. A percentage is null where the mean size is within the margin. Agreement between methods doesn't show that they're right.", "quantities": [{"quantity": "the adsorption energy, in eV", "methods_and_checks": ["Plane-wave PAW DFT on slabs in the DFT code, with no zero-point terms. A learned potential proposed the structures, r²SCAN+rVV10 converged them, and any other method is a single point on those. This sort of step missed our check against measurements. Against 4 measured apparent activation energies, of silanes with silica's OH and of water with Al–CH₃, with zero-point terms added, r²SCAN+rVV10 was off by 0.27 eV on average (31% of their mean size), and too low in 2. On the same structures the error was 0.26 eV (30%) in HSE06-D3(BJ), 0.28 eV (33%) in rev-vdW-DF2, 0.48 eV (56%) in RPBE. Of 5 differences over 0.3 eV between those cases, r²SCAN+rVV10 had the right sign in 3, and was off by 0.45 eV (55%) on average. One reference was measured in supercritical CO₂, and one is our slope through two measured rates. No barrier of a metal precursor, or on a nitride, was checked. As a rough test of energies, one molecule's ligand exchanges in r²SCAN+rVV10 released this share of a whole cycle's measured heat, which includes the film's condensation: 72% for Al₂O₃. RPBE has no dispersion term, so can put a state that dispersion binds, as it does a large adsorbed molecule, far too high. The methods' agreement is therefore also counted without it."], "members": [{"member": "Cl", "note": "Its own record lists a doubt. Its path starts with one bond already parted, for which no saddle was located.", "r²SCAN+rVV10": -2.85, "HSE06-D3(BJ)": -3.06, "rev-vdW-DF2": -2.35, "RPBE": -0.53, "ωB97M-V": -3.09}, {"member": "NEtMe", "note": "Its own record lists a doubt. Its largest rise ends at a product far above its lowest.", "r²SCAN+rVV10": -2.4, "HSE06-D3(BJ)": -2.51, "rev-vdW-DF2": -1.78, "RPBE": 1.8, "ωB97M-V": -2.67}, {"member": "NMe₂", "note": "Its own record lists a doubt. Its largest rise ends at a product far above its lowest.", "r²SCAN+rVV10": -2.41, "HSE06-D3(BJ)": -2.5, "rev-vdW-DF2": -1.74, "RPBE": 1.6, "ωB97M-V": -2.74}], "agreement": {"margin": 0.03, "all methods but RPBE": {"on_each_member's_sign": {"agree": 3, "disagree": 0}, "on_each_pair's_order": {"agree": 2, "disagree": 1}}, "all methods": {"on_each_member's_sign": {"agree": 1, "disagree": 2}, "on_each_pair's_order": {"agree": 2, "disagree": 1}}, "HSE06-D3(BJ) against r²SCAN+rVV10": {"on_each_member's_sign": {"agree": 3, "disagree": 0}, "on_each_pair's_order": {"agree": 2, "disagree": 0, "too_close_to_tell": 1}, "mean_difference": -0.137, "mean_absolute_difference_as_percent_of_the_mean_size": 5.4, "mean_absolute_difference_in_changes_between_members_as_percent_of_their_mean_size": 26.7}, "rev-vdW-DF2 against r²SCAN+rVV10": {"on_each_member's_sign": {"agree": 3, "disagree": 0}, "on_each_pair's_order": {"agree": 2, "disagree": 0, "too_close_to_tell": 1}, "mean_difference": 0.597, "mean_absolute_difference_as_percent_of_the_mean_size": 23.4, "mean_absolute_difference_in_changes_between_members_as_percent_of_their_mean_size": 37.8}, "ωB97M-V against r²SCAN+rVV10": {"on_each_member's_sign": {"agree": 3, "disagree": 0}, "on_each_pair's_order": {"agree": 2, "disagree": 0, "too_close_to_tell": 1}, "mean_difference": -0.28, "mean_absolute_difference_as_percent_of_the_mean_size": 11.0, "mean_absolute_difference_in_changes_between_members_as_percent_of_their_mean_size": 20.0}, "RPBE against r²SCAN+rVV10": {"on_each_member's_sign": {"agree": 1, "disagree": 2}, "on_each_pair's_order": {"agree": 2, "disagree": 0, "too_close_to_tell": 1}, "mean_difference": 3.51, "mean_absolute_difference_as_percent_of_the_mean_size": 137.5, "mean_absolute_difference_in_changes_between_members_as_percent_of_their_mean_size": 417.8}}}, {"quantity": "the reaction energy, in eV", "methods_and_checks": ["Plane-wave PAW DFT on slabs in the DFT code, with no zero-point terms. A learned potential proposed the structures, r²SCAN+rVV10 converged them, and any other method is a single point on those. This sort of step missed our check against measurements. Against 4 measured apparent activation energies, of silanes with silica's OH and of water with Al–CH₃, with zero-point terms added, r²SCAN+rVV10 was off by 0.27 eV on average (31% of their mean size), and too low in 2. On the same structures the error was 0.26 eV (30%) in HSE06-D3(BJ), 0.28 eV (33%) in rev-vdW-DF2, 0.48 eV (56%) in RPBE. Of 5 differences over 0.3 eV between those cases, r²SCAN+rVV10 had the right sign in 3, and was off by 0.45 eV (55%) on average. One reference was measured in supercritical CO₂, and one is our slope through two measured rates. No barrier of a metal precursor, or on a nitride, was checked. As a rough test of energies, one molecule's ligand exchanges in r²SCAN+rVV10 released this share of a whole cycle's measured heat, which includes the film's condensation: 72% for Al₂O₃. RPBE has no dispersion term, so can put a state that dispersion binds, as it does a large adsorbed molecule, far too high. The methods' agreement is therefore also counted without it."], "members": [{"member": "Cl", "note": "Its own record lists a doubt.", "r²SCAN+rVV10": -2.07, "HSE06-D3(BJ)": -2.28, "rev-vdW-DF2": -1.75, "RPBE": -0.58, "ωB97M-V": -2.31}, {"member": "NEtMe", "note": "Its own record lists a doubt. Its largest rise ends at a product far above its lowest.", "r²SCAN+rVV10": -2.85, "HSE06-D3(BJ)": -3.0, "rev-vdW-DF2": -2.35, "RPBE": -0.18, "ωB97M-V": -3.16}, {"member": "NMe₂", "note": "Its own record lists a doubt. Its largest rise ends at a product far above its lowest.", "r²SCAN+rVV10": -2.88, "HSE06-D3(BJ)": -3.01, "rev-vdW-DF2": -2.4, "RPBE": -0.45, "ωB97M-V": -3.16}], "agreement": {"margin": 0.03, "all methods but RPBE": {"on_each_member's_sign": {"agree": 3, "disagree": 0}, "on_each_pair's_order": {"agree": 2, "disagree": 0, "too_close_to_tell": 1}}, "all methods": {"on_each_member's_sign": {"agree": 3, "disagree": 0}, "on_each_pair's_order": {"agree": 0, "disagree": 2, "too_close_to_tell": 1}}, "HSE06-D3(BJ) against r²SCAN+rVV10": {"on_each_member's_sign": {"agree": 3, "disagree": 0}, "on_each_pair's_order": {"agree": 2, "disagree": 0, "too_close_to_tell": 1}, "mean_difference": -0.163, "mean_absolute_difference_as_percent_of_the_mean_size": 6.3, "mean_absolute_difference_in_changes_between_members_as_percent_of_their_mean_size": 9.9}, "rev-vdW-DF2 against r²SCAN+rVV10": {"on_each_member's_sign": {"agree": 3, "disagree": 0}, "on_each_pair's_order": {"agree": 2, "disagree": 0, "too_close_to_tell": 1}, "mean_difference": 0.433, "mean_absolute_difference_as_percent_of_the_mean_size": 16.7, "mean_absolute_difference_in_changes_between_members_as_percent_of_their_mean_size": 22.2}, "ωB97M-V against r²SCAN+rVV10": {"on_each_member's_sign": {"agree": 3, "disagree": 0}, "on_each_pair's_order": {"agree": 2, "disagree": 0, "too_close_to_tell": 1}, "mean_difference": -0.277, "mean_absolute_difference_as_percent_of_the_mean_size": 10.6, "mean_absolute_difference_in_changes_between_members_as_percent_of_their_mean_size": 8.6}, "RPBE against r²SCAN+rVV10": {"on_each_member's_sign": {"agree": 3, "disagree": 0}, "on_each_pair's_order": {"agree": 0, "disagree": 2, "too_close_to_tell": 1}, "mean_difference": 2.2, "mean_absolute_difference_as_percent_of_the_mean_size": 84.5, "mean_absolute_difference_in_changes_between_members_as_percent_of_their_mean_size": 145.7}}}]}